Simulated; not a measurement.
{"step": "Si• + H₂O → Si–OH + H", "site": "a dangling bond on Si, backed by three O", "place": "6.1 Å into the amorphous SiO₂ from interface 1, strained Si₀.₇₅Ge₀.₂₅(110) under nitrided SiO₂", "stack": "nitrided SiO₂ on strained Si₀.₇₅Ge₀.₂₅(110)", "series": ["a molecule that passivates one dangling bond and frees an H atom (at H133, a dangling bond on Si, backed by three O) in a stack of nitrided SiO₂ on strained Si₀.₇₅Ge₀.₂₅(110), by the molecule"], "model": "The clean cell has 235 atoms and is 10.9 × 11.5 Å in the plane. It repeats 19 Å of Si₀.₇₅Ge₀.₂₅ and 13 Å of amorphous SiO₂, with no vacuum. In the plane the Si₀.₇₅Ge₀.₂₅ has r²SCAN's lattice constant of Si (a = 5.444 Å). The alloy has its share of Ge in each plane, at random, but its atoms that bond to the film's anions are all Si, and so are those that bear H. Its band edges are those of a 16-atom cell, which in r²SCAN lay within 0.06 eV (about 10% of the gap) of the mean of six random 64-atom ones. The film is one small, fully bonded network of about 2.3 g/cm³, which stands in for the glass. It has five N atoms near interface 1 and three near interface 2, but its band edges and permittivity are taken as the pure oxide's. The channel's atoms with one, two and three bonds to O or N number 11, 0 and 0 at interface 1, and 10, 0 and 1 at interface 2. The cell has the bonds of a model of nitrided SiO₂ on Si(110). That is one of 48 networks that were annealed by switching bonds under a model of springs, with four H atoms on chosen sorts of site. The learned potential PET-MAD relaxed the lowest, and r²SCAN chose among eight for a low energy, a clean gap, a small field in the channel and a usual density. The cell was aged until 47 anneals and pushes with PET-MAD proposed nothing that r²SCAN put 0.01 eV lower. r²SCAN then relaxed its atoms and its period. A real interface has many local structures, and this is only one.", "method": "Plane-wave PAW DFT in our DFT code, with waves that fade out about a cutoff of 510 eV and end at 561, the one k-point (¼, ¼, ¼) and 0.01 eV of Gaussian smearing. A model of springs sketched routes for this step, with its possible partners and the sides from which they meet. A learned potential followed those, and proposed 4 routes. The meta-GGA r²SCAN took a single point at each one's top, and relaxed the ends of each, with all atoms free in a fixed lattice. It ran a climbing-image nudged elastic band of five inner images on 2 of them, and the one with about the lowest top is given, with a preference for the named bonds and for low ends. That path's top came before one of its bonds broke, so it was run again for the part in which that breaks, which is the part given. The screened hybrid HSE06 then relaxed that route's ends and band again. The values in the double range-separated hybrid HISS and the long-range corrected hybrid LC-ωPBE are single points on HSE06's structures. The values in r²SCAN+rVV10 and the GGA RPBE are single points on r²SCAN's structures. The periodic images of each stage's fitted dipole are removed by this study's own model of layered dielectrics. Every functional's start, top and end were solved with a search for lower electronic states. This is one step at one site of one model, and another mechanism can be lower. The energies have no vibrations, tunnelling or temperature.", "known_errors": "Against 10 measured activation energies of H₂'s reaction with dangling bonds and of the H's loss, with zero-point terms, HSE06 was 0.35 eV off on average (16% of their size). That missed our marks, but beat predicting no change between like cases. The others' mean misses were: HISS 0.36 eV (17%), r²SCAN 0.39 eV (18%). At the Si and Ge of a channel, its barriers counted from H₂ in the gas were on average 0.33 eV too low (21%), and its energies to free an H atom 0.48 eV too high (18%). Some of the measured barriers count from H₂ dissolved in the oxide, which could move that first error by 0.1 eV (6%) either way. Those are all in Si, SiGe, SiC or SiO₂, and no other material's, passivant's or step's energy was checked. In 162 cases drawn at random, a wider search from another seed found a top over 0.1 eV lower in r²SCAN for 11, by up to 1.05 eV (65% of its barrier). In 124 cases, VASP's r²SCAN barrier on the same structures differed by 0.01 eV on average (0.9%). A site alone was relaxed once from the clean stack's structure, with no search for lower forms. ", "notes": ["In HSE06 and r²SCAN the step between the relaxed ends differs from its name, as Si132–O236 is bonded at both ends.", "This is only the part of a route in which O236–H238 breaks, and its start is a well on that route. ", "In r²SCAN another route's end, with the products placed otherwise, lies 0.06 eV under this one's, so the barrier from there is that much higher.", "In HSE06, HISS, LC-ωPBE, r²SCAN, r²SCAN+rVV10 and RPBE the start has an electron in the stack's own bands, or on atoms further from the site. Its energy then may depend on this thin cell, so no barrier or reaction energy uses it."], "conventions": "The reaction energy is the end's less the start's. Each is this route's own local minimum, with the reactants or the products side by side, and their lowest form can lie well under it. Atoms keep their numbers in the clean stack, but for added ones and the site's own H, which follow those, and z runs across the layers. Each near atom is given in one periodic image, so a bond may cross the cell's edge. An IAO charge is an atom's charge in our DFT code's intrinsic atomic orbitals.", "bonds_in_HSE06": {"broken": ["O236–H238"]}, "reverse_barrier_eV": {"HSE06": 0.88, "HISS": 1.09, "LC-ωPBE": 1.16, "r²SCAN": 0.73, "r²SCAN+rVV10": 0.71, "RPBE": 0.61}, "eV over the neutral dangling bond alone and H₂O in the gas": {"top": {"HSE06": 0.41, "HISS": 0.45, "LC-ωPBE": 0.61, "r²SCAN": 0.06, "r²SCAN+rVV10": -0.15, "RPBE": 0.64}, "end": {"HSE06": -0.48, "HISS": -0.64, "LC-ωPBE": -0.54, "r²SCAN": -0.67, "r²SCAN+rVV10": -0.86, "RPBE": 0.03}}, "paths": {"HSE06": {"distance_along_it_angstrom": [0.0, 0.59, 1.32, 1.8, 2.39, 3.09, 3.67], "uncorrected_energy_eV": [0.0, 0.04, 0.15, 1.11, 0.4, 0.25, 0.22], "lengths_angstrom": {"Si132–O236": [1.79, 1.8, 1.8, 1.7, 1.62, 1.62, 1.62], "O236–H238": [0.99, 0.97, 0.97, 1.28, 1.99, 2.5, 2.79]}}, "r²SCAN": {"distance_along_it_angstrom": [0.0, 0.54, 1.55, 2.05, 2.61, 2.97, 3.94], "uncorrected_energy_eV": [0.0, 0.04, 0.15, 0.91, 0.33, 0.24, 0.18], "lengths_angstrom": {"Si132–O236": [1.79, 1.79, 1.8, 1.7, 1.63, 1.62, 1.62], "O236–H238": [1.0, 0.98, 0.97, 1.29, 1.95, 2.24, 2.78]}}}, "hydrogen's_vibrations_in_r²SCAN": {"moving_atoms_with_all_others_held": ["H238"], "harmonic_modes_per_cm": {"start": [717, 1288, 3088], "top": ["1460i", 335, 614], "end": [149, 204, 272]}, "zero_point_energy_to_add_eV": {"barrier": {"H": -0.257, "D": -0.182}, "reverse_barrier": {"H": 0.02, "D": 0.014}, "reaction_energy": {"H": -0.277, "D": -0.196}}}, "rates": {"about": "Estimates as (kT/h) exp(−barrier/kT), with any zero-point term above, and with no entropy or tunnelling. They are for atoms that already lie as at that end, so the supply of a reactant isn't in them. A barrier under 0.15 eV has none, nor has a path with no top between its ends, or an end that is held or that lies over a dip. The isotope ratio is from the harmonic partition functions of the modes above. An error of 0.1 eV is a factor of 18 at 125 °C, and of 6 at 400 °C.", "reverse at 125 °C": {"log10_per_second": {"HSE06": 1.5, "HISS": -1.1, "LC-ωPBE": -2.0, "r²SCAN": 3.4, "r²SCAN+rVV10": 3.7, "RPBE": 4.9}, "spread_in_decades": 6.9, "rate_over_that_with_D_for_every_moving_H": 1.3}, "reverse at 400 °C": {"log10_per_second": {"HSE06": 6.4, "HISS": 4.8, "LC-ωPBE": 4.3, "r²SCAN": 7.5, "r²SCAN+rVV10": 7.7, "RPBE": 8.4}, "spread_in_decades": 4.1, "rate_over_that_with_D_for_every_moving_H": 1.4}}, "electrons_in_HSE06": {"gap of Si₀.₇₅Ge₀.₂₅, eV": 0.9, "start": {"iao_charges": {"O236": -0.66, "H237": 0.46, "H238": 0.44, "Si132": 1.86}, "hirshfeld_spins": {"Si57": 0.02, "Si27": 0.02, "Si60": 0.01, "Si39": 0.01}}, "top": {"iao_charges": {"O236": -0.74, "H237": 0.43, "H238": 0.07, "Si132": 1.84}, "hirshfeld_spins": {"H238": 0.36, "O236": 0.14}, "localised orbitals over the valence edge of Si₀.₇₅Ge₀.₂₅": [{"eV": 1.39, "spin": "up", "filling": 0.92, "largest_shares": {"H238": 0.47, "O236": 0.13}}]}, "end": {"iao_charges": {"O236": -0.85, "H237": 0.41, "H238": 0.01, "Si132": 1.83}, "hirshfeld_spins": {"H238": 0.83}, "localised orbitals over the valence edge of Si₀.₇₅Ge₀.₂₅": [{"eV": -3.02, "spin": "up", "filling": 1.0, "largest_shares": {"H238": 0.47}}]}}, "ends_in_HSE06": {"start": [{"atom": "O236", "bonds_angstrom": {"H237": 0.973, "H238": 0.993, "Si132": 1.789}, "bond_angles_degrees": [112.9, 114.5, 120.1]}, {"atom": "H237", "bonds_angstrom": {"O236": 0.973}}, {"atom": "H238", "bonds_angstrom": {"O236": 0.993}}, {"atom": "Si132", "bonds_angstrom": {"O229": 1.575, "O198": 1.575, "O235": 1.591, "O236": 1.789}, "bond_angles_degrees": [98.6, 104.2, 107.7, 113.3, 114.0, 116.9]}], "end": [{"atom": "O236", "bonds_angstrom": {"H237": 0.957, "Si132": 1.618}, "bond_angles_degrees": [117.2]}, {"atom": "H237", "bonds_angstrom": {"O236": 0.957}}, {"atom": "H238", "bonds_angstrom": {}}, {"atom": "Si132", "bonds_angstrom": {"O198": 1.611, "O236": 1.618, "O235": 1.619, "O229": 1.62}, "bond_angles_degrees": [106.0, 106.9, 109.2, 110.0, 111.4, 113.4]}]}, "near_atoms_in_HSE06_angstrom": {"start": {"H238": [-0.96, 1.08, 0.22], "O236": [0.02, 1.18, 0.12], "H237": [0.5, 1.05, 0.96], "Si132": [0.54, 2.45, -1.02], "O217": [-1.14, -1.73, -2.17], "O186": [1.55, -0.75, -2.54], "O229": [1.34, 1.75, -2.18], "O207": [-2.92, -0.49, 0.97], "O203": [3.05, 0.91, 0.58], "O228": [-2.66, 1.69, -0.11], "O235": [-0.89, 3.04, -1.39], "O184": [1.92, 0.67, 2.88], "O191": [2.87, -1.46, 1.57], "Si139": [3.11, 0.08, 1.95], "Si161": [2.4, 0.63, -2.75], "O214": [-1.4, -1.54, 3.09], "O198": [1.42, 3.42, -0.15], "Si156": [-2.77, -1.52, 2.24], "Si138": [-3.77, 0.87, 0.76], "Si159": [-2.32, 3.2, -0.6], "O175": [1.37, -3.67, 1.5], "Si148": [2.86, -3.05, 1.34], "O195": [-2.91, -2.97, 1.6], "O234": [-2.06, 3.95, 0.8], "Si158": [1.5, 0.02, 4.33], "Si165": [2.93, 3.9, 0.28], "O179": [4.04, 2.98, -0.51], "O185": [-0.22, 3.47, -4.37]}, "top, those over 0.1 Å from the start": {"H238": [0.0, 0.0, 0.0], "O236": [0.19, 1.24, 0.24], "H237": [0.71, 1.28, 1.05], "O228": [-2.86, 1.73, -0.21], "O198": [1.44, 3.51, -0.23]}, "end, those over 0.1 Å from the start": {"H238": [-0.13, -1.55, 0.39], "O236": [0.13, 1.21, 0.13], "H237": [0.69, 1.12, 0.9], "Si132": [0.52, 2.38, -0.93], "O228": [-2.88, 1.75, -0.23], "O198": [1.43, 3.51, -0.25]}}, "other_routes_in_r²SCAN": ["Its top lies 0.04 eV under the given one's, and in it Si132–O236 doesn't change as named."], "run_times": ["r²SCAN relaxation in our DFT code (235 atoms): 61 s on 16 vCPUs (AMD EPYC).", "r²SCAN single point with a search for lower states in our DFT code, 2 runs (234 to 235 atoms): 123 to 282 s each on 16 vCPUs (AMD EPYC, Intel Xeon).", "sketches of the reaction's routes from a model of springs: 6 s on 2 vCPUs (Intel Xeon).", "searches for saddles and their ends with a learned potential, and not DFT (237 atoms): 298 s on one shared H100.", "r²SCAN single point in our DFT code, 4 runs (237 atoms): 141 to 338 s each on 16 vCPUs (AMD EPYC, Intel Xeon).", "r²SCAN relaxation of a reaction's end in our DFT code, 13 runs (234 to 237 atoms): 138 to 535 s each on 16 vCPUs (AMD EPYC, AMD EPYC 9755, Intel Xeon, Intel Xeon 6975P-C).", "r²SCAN elastic band in our DFT code, 3 runs (237 atoms): 1,542 to 3,578 s each on 32 vCPUs (AMD EPYC).", "r²SCAN single point with a search for lower states in our DFT code, 3 runs (237 atoms): 13 to 30 s each on one H100.", "HSE06 relaxation in our DFT code (235 atoms): 268 s on 16 vCPUs (AMD EPYC).", "HSE06 single point with a search for lower states in our DFT code, 2 runs (234 to 235 atoms): 33 to 37 s each on one H200.", "HSE06 relaxation of a reaction's end in our DFT code, 2 runs (237 atoms): 23 to 29 s each on one H100.", "HSE06 elastic band in our DFT code (237 atoms): 427 s on one H100.", "HSE06 single point with a search for lower states in our DFT code, 3 runs (237 atoms): 39 to 101 s each on one H100.", "HSE06 relaxation of a reaction's end in our DFT code (234 atoms): 16 s on one H200.", "HISS single point with a search for lower states in our DFT code, 3 runs (237 atoms): 50 to 168 s each on one H100.", "HISS single point with a search for lower states in our DFT code, 2 runs (234 to 235 atoms): 46 to 57 s each on one H200.", "RPBE single point with a search for lower states in our DFT code, 3 runs (237 atoms): 13 to 28 s each on one H100.", "RPBE single point with a search for lower states in our DFT code, 2 runs (234 to 235 atoms): 95 to 165 s each on 16 vCPUs (Intel Xeon).", "r²SCAN+rVV10 single point with a search for lower states in our DFT code, 3 runs (237 atoms): 14 to 27 s each on one H100.", "r²SCAN+rVV10 single point with a search for lower states in our DFT code, 2 runs (234 to 235 atoms): 108 to 231 s each on 16 vCPUs (AMD EPYC).", "LC-ωPBE single point with a search for lower states in our DFT code, 3 runs (237 atoms): 78 to 160 s each on one H100.", "LC-ωPBE single point with a search for lower states in our DFT code, 2 runs (234 to 235 atoms): 68 to 71 s each on one H200.", "r²SCAN displacements of hydrogen in our DFT code, 3 runs (237 atoms): 333 to 1,057 s each on 16 vCPUs (AMD EPYC, AMD EPYC 9755)."]}